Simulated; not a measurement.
{"material": "amorphous Ge₇Te₈₇Se₆", "family": "infrared chalcogenide glasses", "design": {"base": "Te", "second": "Se", "second_percent": 6, "third": "Ge", "third_percent": 7, "fourth": null, "fourth_percent": 0}, "nominal_atomic_percent": {"Ge": 7.0, "Se": 6.0, "Te": 87.0}, "method": "One cell of this glass. A learned potential (a NEP) made a melt of about 100 atoms at 1400 K. The DFT code then cooled it on r²SCAN+rVV10's own forces, from 1200 to 300 K at 14 K/ps under 0.3 GPa, at Γ, with large-core PAW datasets, a cutoff of 300 eV, a smearing of 0.15 eV, steps of 10 fs and a loose convergence of the electrons. It then relaxed the atoms and the volume at 0 K, with its usual datasets. One cell's values scatter about the glass's. The load was chosen to bring six trial glasses near their measured densities when a learned potential cooled them. So fast a quench leaves more disorder than a real glass has, and the composition may really crystallise or unmix. The DFT code calculated the cells in r²SCAN+rVV10 at Γ, without spin. A cell counts as relaxed if no force is over 0.15 eV/Å. A learned potential proposes how the ions follow a strain or a field, and directions in which it slides are pinned. That can leave one cell's modulus a fifth too high. The moduli are Voigt's averages, an upper bound. Neighbours are counted within 0.4 Å of the sum of their covalent radii but not across four-membered rings, and their means are over the atoms. The mean bond length averages each kind of bond's median. The formation energy is from the elements' crystals, in the same build and at the same cutoff but on their own k-meshes, with no correction. The electrons' responses are plain r²SCAN's. ε∞ and the Born charges are by perturbation theory, on a shifted 2×2×2 mesh. The spectrum is the DFT code's, of independent electrons on a 2×2×2 mesh, with the empty bands raised by HSE06's shift. Tauc's line is fitted where α is 100,000 to 400,000 per cm. The index is at 1550 nm, from that spectrum alone. The index leaves out the defects' absorption, below the Tauc gap or under 0.25 eV in r²SCAN. From that cut up to the foot of the range of Tauc's fit, or to 0.2 eV above the cut if that is higher, ε₂ is capped by a curve of Tauc's form, (1 − cut/E)², which is scaled to meet the spectrum there, so that ε₂ falls to zero with no step. That shape is a choice. The cut, and the share of ε₂ that the cap keeps, are the whole glass's. A nearly gapless cell's index can be a fifth from the others'. In plain r²SCAN this cell's gap is 0.67 eV at Γ, but 0.18 eV on the spectrum's mesh, so a gap at Γ overstates its band gap.", "check_against_measurements": "None of these values has been checked against measurements.", "atoms_in_the_cell": {"Ge": 7, "Se": 6, "Te": 87}, "density_g_per_cm3": 5.589, "youngs_modulus_gpa": null, "mean_coordination": 2.24, "mean_bond_length_angstrom": 2.741, "formation_energy_ev_per_atom": 0.088, "refractive_index": 4.59, "tauc_gap_ev": 0.604, "bulk_modulus_gpa": null, "shear_modulus_gpa": null, "hse06_gap_between_levels_at_gamma_ev": 0.946, "failures": ["It gave no response to a field. Its gap in r²SCAN is under 0.25 eV, at Γ or on a 2×2×2 mesh, which is too narrow for a response to a field."], "structure_relaxed_by_dft": {"cubic_cell_side_angstrom": 15.312, "positions_angstrom": {"Ge": [[1.655, 4.025, 11.967], [7.187, 12.386, 2.385], [12.045, 11.851, 8.842], [8.293, 11.71, 0.291], [14.76, 0.665, 5.004], [3.889, 11.856, 4.215], [0.798, 2.545, 8.533]], "Se": [[8.593, 6.817, 9.626], [12.658, 0.797, 0.545], [4.791, 12.705, 2.148], [10.989, 2.908, 13.043], [0.532, 1.768, 2.968], [12.689, 12.99, 10.831]], "Te": [[2.451, 3.63, 4.83], [0.448, 11.287, 8.148], [7.631, 6.622, 1.967], [11.662, 12.613, 5.075], [8.454, 5.381, 11.82], [8.245, 8.628, 7.055], [10.637, 5.269, 3.713], [10.174, 9.874, 11.4], [2.125, 11.211, 0.428], [9.448, 2.246, 9.999], [4.161, 10.469, 13.895], [9.466, 11.409, 9.16], [10.314, 13.385, 0.516], [5.707, 9.363, 7.948], [3.013, 6.204, 12.471], [4.332, 0.549, 2.711], [1.567, 15.181, 1.654], [11.258, 6.491, 0.309], [11.76, 6.954, 5.588], [13.803, 10.946, 4.595], [5.748, 12.154, 6.024], [12.961, 3.819, 3.174], [12.655, 1.551, 9.63], [14.895, 6.047, 14.574], [3.141, 1.902, 11.484], [15.242, 0.505, 9.889], [6.021, 3.927, 11.497], [14.861, 3.07, 6.306], [12.81, 3.766, 11.302], [12.603, 0.259, 13.351], [4.062, 5.101, 14.77], [0.098, 10.456, 11.788], [9.326, 9.314, 0.389], [13.931, 7.231, 12.235], [7.103, 12.628, 13.453], [9.335, 14.619, 9.72], [9.616, 2.709, 1.403], [3.458, 2.43, 8.357], [14.302, 13.358, 14.107], [3.914, 12.28, 10.524], [5.798, 6.558, 4.04], [12.091, 3.483, 0.116], [12.772, 13.829, 7.276], [12.3, 11.368, 12.81], [2.802, 8.218, 6.034], [7.646, 4.303, 0.366], [11.109, 7.369, 9.462], [12.171, 1.257, 3.996], [1.825, 13.343, 4.865], [1.901, 0.566, 13.762], [7.368, 1.741, 12.609], [9.555, 14.167, 13.189], [14.936, 7.519, 3.194], [3.298, 7.007, 1.269], [7.07, 7.482, 13.665], [0.144, 7.298, 5.879], [2.677, 9.59, 3.589], [10.889, 10.047, 2.55], [3.142, 13.187, 7.935], [5.469, 14.591, 11.087], [3.679, 4.872, 7.009], [0.885, 5.344, 2.089], [5.94, 1.265, 14.97], [1.897, 9.53, 9.665], [8.533, 14.609, 2.681], [11.174, 7.049, 12.977], [0.264, 4.768, 9.842], [7.478, 6.089, 6.168], [5.122, 7.408, 9.835], [12.008, 5.318, 7.803], [13.146, 9.86, 0.798], [9.666, 2.182, 6.163], [7.576, 10.761, 4.334], [6.625, 0.158, 4.762], [6.352, 9.169, 11.646], [2.764, 0.483, 5.84], [1.281, 13.101, 12.323], [7.749, 3.036, 8.051], [6.846, 14.542, 8.631], [7.592, 2.725, 4.389], [5.524, 8.975, 0.479], [13.341, 9.722, 8.118], [4.388, 14.431, 14.185], [14.397, 12.005, 2.059], [0.346, 3.348, 14.137], [4.455, 3.3, 2.803], [0.588, 9.346, 14.39]]}}, "notes_on_the_results": {"why_null": "Values of youngs_modulus_gpa, bulk_modulus_gpa and shear_modulus_gpa that aren't known to be sound are left out."}, "run_times": ["melt and quench on a learned NEP in LAMMPS, and an anneal on PET-MAD-S 1.6, of which only 4 hot melts are used here, 6 runs (100 atoms): 640 to 907 s each on 4 vCPUs (AMD EPYC, Intel Xeon).", "r²SCAN+rVV10 dynamics in the DFT code, for one of a quench's four stages, 16 runs (100 atoms): 199 to 378 s each on one H100.", "r²SCAN+rVV10 relaxation, 4 runs (100 atoms): 127 to 364 s each on 8 vCPUs (AMD EPYC).", "r²SCAN optical spectrum and HSE06 levels in the DFT code, 4 runs (100 atoms): 132 to 204 s each on 16 vCPUs (AMD EPYC).", "r²SCAN+rVV10 elastic constants in the DFT code, with the ions' moves proposed by the learned potential PET-MAD-S 1.6, 4 runs (100 atoms): 352 to 829 s each on 16 vCPUs (AMD EPYC, Intel Xeon).", "r²SCAN response to a field in the DFT code (100 atoms): 29 s on one H100.", "r²SCAN+rVV10 force constants in the DFT code, along moves proposed by the learned potential PET-MAD-S 1.6 (100 atoms): 158 s on 16 vCPUs (AMD EPYC)."]}